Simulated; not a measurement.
{"formula": "Sr3Ca2Pd2", "space_group": "C2/m", "property": "orbital make-up of the electronic states", "method": {"name": "r²SCAN, with Löwdin's projections of the states", "program": "our DFT code", "known_error": "In our tests on 61 crystals, our DFT code and VASP agreed within 0.05 eV on a centre and 1 point on a share nine times in ten, but another choice of orbitals often changes a share by 10 to 60% of itself, and typically moves a centre by 0.1 eV, or by 0.3 for an early metal's d and 0.7 for a metal's p."}, "notes": ["Our DFT code projects the states on free atoms' orbitals, made orthogonal by Löwdin's method, and our own script averages over energy, so counts and shares are approximate.", "A shell's centre is the mean energy of the middle 80% of its filled states, over all its element's atoms, and its marks are the means around their 10% and 90% points. Its count includes its share of the bonds, so a formally empty shell has one too.", "Energies are from the Fermi level, and states are counted down to −12 eV. A shell may have gaps between its marks, so its centre is a mean and needn't be a level. Weight in a distant band can pull a mark far out, and the centre too.", "Densities of states are of both spins, and are converged to about 5%, except beside narrow peaks and in dips. Those at the Fermi level are averaged over about 0.1 eV, so beside a steep edge they take in its tail.", "The rest of the states lies in shells that aren't named, such as most elements' outer s, or in no orbital, as between the atoms. Most metals' empty p shells aren't projected on, so their neighbours' counts and shares take in part of that weight.", "The empty d shells of Sr and Ca are projected on for the shares, and not for the counts.", "The d shells of Sr and Ca are wide enough to take in part of the neighbours' states, so their weight at the Fermi level can be too high."], "values": {"filled_shells": {"Pd 4d": {"electrons_per_atom": 9.7, "centre_eV": -2.86, "lower_mark_eV": -3.1, "upper_mark_eV": -2.6}}, "states_at_the_fermi_level_per_eV_per_atom": 0.43, "mean_states_per_eV_per_atom_in_ranges_from_the_fermi_level": {"−1.5 to 0 eV": 0.49, "−0.3 to 0 eV": 0.44, "0 to 0.3 eV": 0.56, "0 to 1.5 eV": 0.97}, "shares_at_the_fermi_level_percent": {"Sr 4d": 47, "Ca 3d": 17, "Pd 4d": 4, "the rest": 32}, "states_at_the_fermi_level_per_eV_per_atom_of_its_element": {"Sr 4d": 0.47, "Ca 3d": 0.26, "Pd 4d": 0.056}}, "structure": {"cell": {"a": 13.784, "b": 4.155, "c": 9.031, "beta": 111.23}, "sites": [["Sr", "2a", 0, 0, 0], ["Sr", "4i", 0.1245, 0, 0.4323], ["Ca", "4i", 0.3186, 0, 0.172], ["Pd", "4i", 0.3181, 0, 0.7929]], "relaxed_in": "r²SCAN", "starting_structure": "a calculated one from the Alexandria database"}, "ground_state": {"method": "r²SCAN", "program": "our DFT code", "energy_above_hull_meV_per_atom": 29, "magnetic_order": "none"}, "notes_on_the_results": {"notes": ["Within 1.5 eV of the Fermi level the density of states, per eV and atom and averaged over about 0.1 eV, is highest (1.26) at +0.95 eV. Within 1.5 eV of the Fermi level it is lowest (0.28) at the lower end of that range."]}, "run_times": {"this_property": ["Our DFT code, r²SCAN single point with density of states, 2 runs (7 atoms, 405 k-points, 2,312-point k-mesh for the density of states): 43 to 44 s each on 16 vCPUs (AMD EPYC).", "Of these, the runs added for the analysis of the shells (methods run: r²SCAN) used 12 vCPU-minutes.", "Of these, the runs added for the analysis of the Fermi level (methods run: r²SCAN) used 11 vCPU-minutes.", "A calculation may also rest on runs that weren't added for it."]}}